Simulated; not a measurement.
{"formula": "SrAsSe3", "space_group": "P2_1/c", "property": "orbital make-up of the electronic states", "method": {"name": "r²SCAN+rVV10, with Löwdin's projections of the states", "program": "our DFT code", "known_error": "In our tests on 61 crystals, our DFT code and VASP agreed within 0.05 eV on a centre and 1 point on a share nine times in ten, but another choice of orbitals often changes a share by 10 to 60% of itself, and typically moves a centre by 0.1 eV, or by 0.3 for an early metal's d and 0.7 for a metal's p."}, "notes": ["Our DFT code projects the states on free atoms' orbitals, made orthogonal by Löwdin's method, and our own script averages over energy, so counts and shares are approximate.", "A shell's centre is the mean energy of the middle 80% of its filled states, over all its element's atoms, and its marks are the means around their 10% and 90% points. Its count includes its share of the bonds, so a formally empty shell has one too.", "Energies are from the valence-band top, and states are counted down to −17 eV. A shell may have gaps between its marks, so its centre is a mean and needn't be a level. Weight in a distant band can pull a mark far out, and the centre too.", "The shares of the highest filled and the lowest empty state are means over any states that are degenerate with them. Those within 0.3 eV can differ, since a flatter band nearby can outweigh that state.", "The rest of the states lies in shells that aren't named, such as most elements' outer s, or in no orbital, as between the atoms. Most metals' empty p shells aren't projected on, so their neighbours' counts and shares take in part of that weight.", "The empty d shell of Sr is projected on for the shares, and not for the counts.", "The d shell of Sr is wide enough to take in part of the neighbours' states, so its weight in the filled states can be too high.", "These states are calculated without spin–orbit coupling, which would split Se 4p.", "The remaining notes are on the crystal's structure and ground state.", "The gap in r²SCAN+rVV10 is typically 20 to 30% too narrow, by our tests."], "caution": "The crystal's structure or ground state is in some doubt; see the notes after the results.", "values": {"filled_shells": {"As 4s": {"electrons_per_atom": 1.5, "centre_eV": -11.99, "lower_mark_eV": -14.9, "upper_mark_eV": -7.0}, "As 4p": {"electrons_per_atom": 3.0, "centre_eV": null, "lower_mark_eV": null, "upper_mark_eV": -2.1}, "Se 4p": {"electrons_per_atom": 4.7, "centre_eV": -1.76, "lower_mark_eV": -4.8, "upper_mark_eV": -0.4}}, "shares_within_0.3_eV_of_the_valence_band_top_percent": {"Se 4p": 89, "Sr 4d": 4, "As 4p": 3, "As 4s": 1, "the rest": 3}, "shares_within_0.3_eV_of_the_conduction_band_bottom_percent": {"Se 4p": 63, "As 4s": 23, "Sr 4d": 5, "As 4p": 4, "the rest": 5}, "shares_of_the_highest_filled_state_percent": {"Se 4p": 90, "As 4p": 3, "Sr 4d": 3, "As 4s": 1, "the rest": 3}, "shares_of_the_lowest_empty_state_percent": {"Se 4p": 63, "As 4s": 21, "Sr 4d": 7, "As 4p": 2, "the rest": 6}}, "structure": {"cell": {"a": 7.15, "b": 7.925, "c": 11.93, "beta": 124.54}, "sites": [["Sr", "4e", 0.2142, 0.1125, 0.2521], ["As", "4e", 0.1375, 0.6118, 0.07], ["Se", "4e", 0.1046, 0.1867, 0.9411], ["Se", "4e", 0.2872, 0.7081, 0.9533], ["Se", "4e", 0.3939, 0.0107, 0.7782]], "relaxed_in": "r²SCAN+rVV10", "starting_structure": "a calculated one from the Alexandria database"}, "ground_state": {"method": "r²SCAN+rVV10", "program": "our DFT code", "energy_above_hull_meV_per_atom": 13, "magnetic_order": "none"}, "notes_on_the_results": {"notes": ["Part of As 4p lies far down, among the s bands, which pull its lower mark down to −12.4 eV, and can pull its centre too, which comes out at −5.44 eV, so neither is given as a value.", "The remaining notes are on the crystal's structure and ground state.", "The crystal lies 13 meV per atom above another structure of this formula, one built by analogy with a form of SrSbSe₃, in space group P2_12_12_1."]}, "run_times": {"this_property": ["Our DFT code, r²SCAN+rVV10 single point with density of states, 2 runs (20 atoms, 48 k-points, 336-point k-mesh for the density of states): 49 to 93 s each on 16 vCPUs (AMD EPYC).", "Of these, the runs added for the analysis of the shells (methods run: r²SCAN+rVV10) used 13 vCPU-minutes.", "Of these, the runs added for the analysis of the band edges (methods run: r²SCAN+rVV10) used 25 vCPU-minutes.", "A calculation may also rest on runs that weren't added for it."]}}